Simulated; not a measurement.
{"material": "amorphous Ge₂₂In₁₃Se₆₅", "family": "infrared chalcogenide glasses", "design": {"base": "Se", "second": "In", "second_percent": 13, "third": "Ge", "third_percent": 22, "fourth": null, "fourth_percent": 0}, "nominal_atomic_percent": {"Ge": 22.0, "In": 13.0, "Se": 65.0}, "method": "One cell of this glass, which learned potentials quenched from the melt and DFT then relaxed. One cell's values scatter about the glass's. The melts were cooled under a load, which was chosen to bring six trial glasses near their measured densities. So fast a quench leaves more disorder than a real glass has, and the composition may really crystallise or unmix. VASP then calculated the cells in r²SCAN+rVV10 at one k-point, without spin. A cell counts as relaxed if no force is over 0.15 eV/Å. A learned potential proposes how the ions follow a strain or a field, and directions in which it slides are pinned. That can leave one cell's modulus a fifth too high. The moduli are Voigt's averages, an upper bound. Neighbours are counted within 0.4 Å of the sum of their covalent radii but not across four-membered rings, and their means are over the atoms. The mean bond length averages each kind of bond's median. The formation energy is from the elements' crystals and molecules, whose runs had their own cutoff and k-meshes, with no correction. The electrons' responses are plain r²SCAN's. The spectrum is of independent electrons on a finer mesh, with the empty bands raised by HSE06's shift. Tauc's line is fitted where α is 100,000 to 400,000 per cm. The index is at 1550 nm, from that spectrum alone. The index leaves out the defects' absorption, below the Tauc gap or under 0.25 eV in r²SCAN. A nearly gapless cell's index can be a fifth from the others'.", "check_against_measurements": {"summary": "Against measurements on chalcogenide films and glasses, this method's mean error, and its root-mean-square error in a change, were: density 3% low and 4% (32 cases, and 1 with no value); Young's modulus 14% low and 20% (32 cases); index 7% high and 11% (18 cases); dielectric constant κ 4% high and 24% (8 cases, and 2 with no value); Tauc gap 22% low and 29% (27 cases). Over amorphous materials of all sorts, they were 1% high and 2% for 50 bond lengths, and 1% high and 13% for 53 coordination numbers. Between like materials the Tauc gap did no better than predicting no change. There were too few cases to judge dielectric constant κ. No formation energy or thermal conductivity was compared.", "properties": {"density": {"bar": "met", "least_change_taken_as_resolved": "10%"}, "Young's modulus": {"bar": "missed, with an error in a change of 20%, against a bar of 13% and 44% for predicting no change", "least_change_taken_as_resolved": "22%"}, "refractive index": {"bar": "missed, with an error in a change of 11%, against a bar of 3.5% and 22% for predicting no change", "least_change_taken_as_resolved": "13%"}, "mean bond length": {"bar": "missed, with an error in a change of 2.7% among films, against a bar of 2% and 22% for predicting no change", "least_change_taken_as_resolved": "4%"}, "mean coordination number": {"bar": "missed, with an error in a change of 13% (15% among films), against a bar of 10% and 69% for predicting no change", "least_change_taken_as_resolved": "17%"}}, "failed": {"Tauc gap, between like materials": "an error in a change of 29%, against a bar of 9% and 24% for predicting no change"}}, "atoms_in_the_cell": {"Ge": 22, "In": 14, "Se": 66}, "density_g_per_cm3": 4.753, "youngs_modulus_gpa": 23.071, "mean_coordination": 2.882, "mean_bond_length_angstrom": 2.496, "formation_energy_ev_per_atom": -0.309, "bulk_modulus_gpa": 17.703, "shear_modulus_gpa": 8.992, "failures": [], "structure_from_the_learned_potential": {"cubic_cell_side_angstrom": 14.273, "positions_angstrom": {"Ge": [[6.366, 0.816, 1.564], [9.492, 6.152, 6.123], [4.623, 7.999, 0.699], [3.464, 8.275, 5.48], [10.762, 11.408, 11.844], [6.804, 1.451, 9.892], [0.472, 2.859, 8.247], [10.553, 13.032, 4.889], [10.345, 5.522, 2.714], [11.513, 9.147, 12.67], [3.718, 1.634, 13.735], [13.106, 9.304, 8.542], [0.678, 3.39, 4.477], [3.153, 4.889, 6.551], [8.433, 3.262, 2.435], [3.644, 11.982, 5.108], [1.513, 0.31, 2.535], [6.847, 13.318, 6.118], [0.334, 2.536, 12.204], [6.263, 7.299, 7.408], [7.891, 3.319, 12.538], [12.677, 10.474, 5.05]], "In": [[10.052, 1.021, 10.753], [10.643, 11.253, 1.888], [9.763, 7.915, 9.567], [12.59, 3.343, 1.642], [5.26, 8.498, 11.169], [0.734, 7.619, 11.395], [8.084, 10.091, 13.904], [5.36, 11.962, 9.068], [13.992, 13.222, 9.759], [13.644, 13.787, 13.93], [3.483, 0.597, 7.782], [3.082, 5.31, 12.961], [8.861, 3.845, 8.75], [0.789, 7.886, 0.589]], "Se": [[10.389, 8.971, 0.53], [2.942, 14.199, 4.439], [8.43, 11.202, 11.581], [3.335, 2.962, 11.819], [11.232, 12.704, 13.792], [3.229, 12.143, 7.471], [4.672, 13.407, 1.466], [2.367, 10.112, 4.38], [0.466, 10.751, 9.443], [8.496, 4.061, 6.083], [11.631, 13.456, 2.855], [8.695, 1.121, 8.433], [5.909, 11.776, 4.542], [10.623, 3.2, 3.558], [11.321, 13.079, 10.083], [0.896, 14.228, 11.825], [0.812, 0.526, 7.754], [2.746, 3.593, 8.552], [5.698, 2.642, 0.203], [4.265, 13.624, 13.429], [8.616, 0.036, 4.85], [7.99, 11.6, 1.702], [9.213, 2.337, 0.385], [4.763, 0.189, 10.084], [5.09, 7.179, 4.102], [3.264, 6.84, 10.811], [6.434, 3.755, 9.855], [13.389, 8.611, 6.267], [5.684, 8.895, 2.619], [13.934, 1.346, 3.693], [8.5, 14.253, 0.92], [13.302, 3.132, 10.038], [1.754, 6.761, 6.183], [8.088, 8.073, 6.13], [13.622, 7.139, 9.333], [11.116, 6.843, 4.505], [4.139, 5.735, 0.991], [5.516, 5.147, 6.596], [7.988, 5.571, 2.437], [4.574, 10.911, 11.221], [7.113, 7.223, 9.682], [5.644, 1.095, 6.442], [0.506, 5.757, 13.305], [10.871, 10.079, 8.766], [10.285, 10.667, 4.975], [12.522, 1.857, 13.787], [7.629, 12.031, 7.946], [6.532, 7.973, 13.441], [13.892, 9.493, 12.975], [4.594, 8.952, 7.512], [13.313, 10.22, 2.757], [13.697, 3.988, 6.431], [10.556, 7.16, 11.889], [7.707, 0.778, 12.011], [11.993, 13.711, 6.633], [10.657, 5.881, 8.197], [6.636, 2.17, 3.529], [13.802, 12.427, 5.8], [2.042, 2.155, 1.073], [10.172, 3.553, 11.194], [0.142, 4.864, 2.742], [11.379, 5.499, 0.652], [2.864, 9.334, 14.2], [0.93, 12.67, 1.368], [3.029, 3.322, 4.756], [13.786, 7.847, 2.804]]}}, "structure_relaxed_by_dft": {"cubic_cell_side_angstrom": 14.327, "positions_angstrom": {"Ge": [[6.442, 0.751, 1.596], [9.471, 6.13, 6.074], [4.525, 8.046, 0.665], [3.514, 8.322, 5.521], [10.615, 11.626, 12.144], [6.789, 1.544, 9.916], [0.462, 2.994, 8.15], [10.636, 12.963, 5.117], [10.39, 5.532, 2.614], [11.407, 9.321, 12.763], [3.734, 1.653, 13.819], [13.356, 8.906, 8.62], [0.735, 3.514, 4.456], [3.174, 4.992, 6.663], [8.543, 3.184, 2.333], [3.612, 12.004, 5.137], [1.483, 0.299, 2.48], [6.858, 13.391, 6.146], [0.328, 2.55, 11.98], [6.295, 7.396, 7.481], [7.925, 3.39, 12.666], [12.7, 10.289, 5.181]], "In": [[10.015, 1.027, 10.929], [10.801, 11.282, 2.035], [9.938, 8.026, 9.538], [12.772, 3.407, 1.549], [5.28, 8.584, 11.214], [0.863, 7.897, 11.172], [8.042, 10.138, 14.113], [5.32, 12.077, 9.103], [14.234, 12.892, 9.457], [13.764, 13.901, 13.756], [3.512, 0.721, 7.664], [3.055, 5.367, 12.967], [8.887, 3.882, 8.786], [0.653, 7.944, 0.442]], "Se": [[10.356, 9.025, 0.629], [2.555, 14.063, 4.555], [8.282, 11.434, 11.882], [3.458, 2.995, 11.907], [11.324, 12.792, 14.098], [3.177, 12.274, 7.483], [4.681, 13.451, 1.554], [2.36, 10.102, 4.436], [0.966, 10.0, 9.432], [8.565, 3.998, 6.068], [11.761, 13.476, 3.139], [8.721, 1.142, 8.534], [5.877, 11.898, 4.528], [10.738, 3.23, 3.46], [11.413, 13.194, 10.539], [0.969, 0.053, 11.735], [0.951, 0.787, 7.497], [2.659, 3.86, 8.694], [5.745, 2.618, 0.301], [4.248, 13.68, 13.579], [8.698, 14.244, 4.891], [8.069, 11.736, 1.861], [9.3, 2.276, 0.284], [4.737, 0.279, 10.017], [5.131, 7.25, 4.1], [3.384, 6.844, 10.792], [6.417, 3.849, 9.815], [13.304, 8.315, 6.287], [5.589, 8.981, 2.581], [14.011, 1.466, 3.672], [8.521, 14.107, 0.932], [13.197, 3.023, 9.844], [1.787, 6.856, 6.258], [8.091, 8.073, 6.106], [13.508, 6.759, 9.554], [11.058, 6.884, 4.419], [4.05, 5.787, 1.004], [5.543, 5.279, 6.591], [8.023, 5.491, 2.315], [4.478, 10.984, 11.233], [7.219, 7.408, 9.705], [5.714, 1.145, 6.383], [0.484, 5.905, 13.136], [11.311, 10.129, 8.952], [10.32, 10.58, 5.013], [12.666, 1.964, 13.675], [7.602, 12.082, 7.971], [6.494, 8.024, 13.523], [13.772, 9.622, 12.999], [4.646, 9.068, 7.527], [13.405, 10.203, 2.87], [13.771, 4.2, 6.339], [10.382, 7.353, 11.984], [7.598, 0.903, 12.086], [12.021, 13.347, 7.015], [10.664, 5.909, 8.141], [6.821, 2.106, 3.556], [13.828, 12.22, 6.017], [2.104, 2.183, 1.16], [10.168, 3.618, 11.252], [0.338, 4.928, 2.619], [11.487, 5.55, 0.583], [2.792, 9.391, 14.171], [0.767, 12.751, 1.349], [3.078, 3.389, 4.874], [13.896, 7.816, 2.782]]}}, "run_times": ["melt and quench on a learned NEP in LAMMPS, and an anneal on PET-MAD-S 1.6, 6 runs (98 to 105 atoms): 741 to 1,215 s each on 4 vCPUs (AMD EPYC, Intel Xeon).", "r²SCAN+rVV10 relaxation in VASP, 6 runs (98 to 105 atoms): 489 to 2,187 s each on 16 vCPUs (AMD EPYC, Intel Xeon).", "r²SCAN response to a field in VASP, 4 runs (98 to 105 atoms): 1,070 to 2,594 s each on 16 vCPUs (AMD EPYC, Intel Xeon).", "r²SCAN+rVV10 force constants in VASP, 4 runs (98 to 105 atoms): 415 to 974 s each on 16 vCPUs (AMD EPYC).", "r²SCAN+rVV10 elastic constants in VASP, 6 runs (98 to 105 atoms): 846 to 1,473 s each on 16 vCPUs (AMD EPYC).", "HSE06 levels in VASP, 4 runs (98 to 105 atoms): 180 to 359 s each on 16 vCPUs (AMD EPYC, Intel Xeon).", "r²SCAN optical spectrum in VASP, 4 runs (98 to 105 atoms): 445 to 1,115 s each on 16 vCPUs (AMD EPYC, Intel Xeon)."]}